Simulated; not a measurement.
{"formula": "Bi2Ti2O7", "space_group": "C2/m", "property": "Seebeck coefficient against doping and temperature", "of": {"carriers": "holes"}, "method": {"name": "Boltzmann equation at a constant relaxation time, on HSE06's bands with spin–orbit coupling, as our own script fitted them to its levels and r²SCAN's", "program": "The DFT code and BoltzTraP2 26.3.1"}, "notes": ["BoltzTraP2 interpolated the bands from 199 k-points that symmetry leaves distinct, and misses further points near the edges by about 1 meV.", "Each mass is that of one parabolic band with as many holes and the same conductivity or Seebeck coefficient.", "The values without an axis are for grains of all orientations side by side. In so low a symmetry the axes are the conductivity's principal ones, which are found anew at each doping and temperature.", "While one sign of carrier conducts, the coefficient depends on how the relaxation time changes with energy, and not on its length. The second set of values has scattering in proportion to the density of states, which in doped crystals missed measurements by more, nearly always falling short, and sometimes had the wrong sign.", "The highest power factor is sought among the dopings of 10¹⁷ to 10²¹ per cm³ that give the coefficient the carriers' own sign, and leave the Fermi level within 0.5 eV of the gap.", "Doping only moves the Fermi level in the static crystal's bands, which is crude at 10²¹ per cm³. Phonon drag and polarons are left out, and whether the crystal can be so doped or so heated isn't calculated.", "The remaining notes are on the crystal's structure and ground state.", "With spin–orbit coupling a gap in r²SCAN is usually too narrow, so it needn't be nearer the real one than the gap without."], "caution": "Some of these results are doubtful; see the notes after them.", "structure": {"cell": {"a": 7.598, "b": 8.203, "c": 5.18, "beta": 96.2}, "sites": [["Bi", "4g", 0, 0.2845, 0], ["Ti", "4i", 0.2391, 0, 0.4594], ["O", "2c", 0, 0, 0.5], ["O", "4i", 0.3922, 0, 0.7719], ["O", "8j", 0.2254, 0.3279, 0.7408]], "relaxed_in": "r²SCAN", "starting_structure": "a calculated one from the Alexandria database"}, "values": {"net_doping_per_cm3": [1e+18, 1e+19, 1e+20, 1e+21], "seebeck_coefficient_microvolt_per_K": {"300 K": [602, 404, 213, 66], "600 K": [688, 490, 294, 117], "900 K": [735, 536, 339, 151]}, "seebeck_coefficient_with_scattering_by_density_of_states_microvolt_per_K": {"300 K": [554, 357, 171, 37], "600 K": [639, 441, 246, 75], "900 K": [686, 488, 291, 108]}, "seebeck_coefficient_by_axis_microvolt_per_K": {"best conducting": {"300 K": [596, 398, 206, 58], "600 K": [677, 479, 283, 105], "900 K": [720, 522, 325, 136]}, "second": {"300 K": [620, 423, 231, 81], "600 K": [714, 516, 320, 140], "900 K": [763, 564, 367, 176]}, "third": {"300 K": [605, 408, 217, 71], "600 K": [694, 496, 300, 121], "900 K": [740, 542, 345, 156]}}, "conductivity_over_relaxation_time_1e18_per_ohm_m_s": {"300 K": [0.017, 0.17, 1.7, 15], "600 K": [0.016, 0.15, 1.5, 14], "900 K": [0.014, 0.14, 1.4, 13]}, "conductivity_over_relaxation_time_by_axis_1e18_per_ohm_m_s": {"best conducting": {"300 K": [0.035, 0.35, 3.4, 28], "600 K": [0.031, 0.3, 3.0, 25], "900 K": [0.026, 0.26, 2.5, 22]}, "second": {"300 K": [0.011, 0.11, 1.1, 13], "600 K": [0.012, 0.12, 1.2, 13], "900 K": [0.012, 0.12, 1.2, 12]}, "third": {"300 K": [0.0043, 0.043, 0.42, 4.1], "600 K": [0.0041, 0.041, 0.41, 3.8], "900 K": [0.0038, 0.038, 0.38, 3.5]}}, "fermi_level_below_the_valence_band_top_eV": {"300 K": [-0.12, -0.06, 0.01, 0.14], "600 K": [-0.29, -0.17, -0.05, 0.13], "900 K": [-0.49, -0.31, -0.12, 0.1]}, "conductivity_mass_in_electron_masses": {"300 K": [1.7, 1.7, 1.7, 1.9], "600 K": [1.8, 1.8, 1.8, 2.0], "900 K": [2.0, 2.0, 2.0, 2.2]}, "seebeck_mass_in_electron_masses": {"300 K": [2.3, 2.3, 2.3, 2.3], "600 K": [2.3, 2.3, 2.3, 2.2], "900 K": [2.2, 2.2, 2.1, 2.1]}, "highest_power_factor_over_relaxation_time_1e10_W_per_m_K2_s": {"300 K": 8.5, "600 K": 20, "900 K": 29}, "doping_at_that_power_factor_per_cm3": {"300 K": 3e+20, "600 K": 6e+20, "900 K": 8e+20}, "seebeck_coefficient_at_that_power_factor_microvolt_per_K": {"300 K": 144, "600 K": 154, "900 K": 169}, "gap_of_these_bands_eV": 3.44}, "ground_state": {"method": "r²SCAN", "program": "dft", "energy_above_hull_meV_per_atom": 47, "magnetic_order": "none"}, "notes_on_the_results": {"notes": ["The bands are r²SCAN's, corrected by a fit to HSE06's own levels at 51 k-points. Near the edges the fit misses a point that is left out of it by about 2 meV, on average.", "The bands have a gap of 3.44 eV, against a gap of 2.79 eV in r²SCAN with spin–orbit coupling.", "Within 0.3 eV of their top, the valence bands have maxima at the zone-boundary point k = (0, 0, 0.5) (one valley). Here k is in the reciprocal axes of the conventional cell. Valleys with a barrier of under 15 meV between them count as one.", "The remaining notes are on the crystal's structure and ground state.", "Another structure of this formula, one from the Materials Project in space group Pna2_1, lies 29 meV per atom below the crystal.", "Without spin–orbit coupling, a wide gap in r²SCAN of an oxide of Bi is typically within about 10% of the measured edge of absorption."], "on_the_method": {"known_error": "In our only tests with gaps over 1 eV in r²SCAN, on three oxides and TiCoSb, whose gaps reach 2.2 eV, it fell short of all 14 measured coefficients, typically by a third."}}, "run_times": {"this_property": ["r²SCAN+SOC single point with band energies, 5 runs (11 atoms, 54 k-points): from 8 s (bands at 5 k-points) to 26 s (bands at 93 k-points) on 16 vCPUs (AMD EPYC), summing to 80 s.", "Gaussian-process model of a hybrid's correction to the bands, 3 runs: 1 s each on 4 vCPUs (AMD EPYC), summing to 3 s.", "HSE06+SOC single point with band energies, 2 runs (11 atoms, 24 k-points, light settings): 93 s (bands at 18 k-points) and 1.9 min (bands at 22 k-points) on 16 vCPUs (AMD EPYC).", "BoltzTraP2, band interpolation and Boltzmann transport (11 atoms, 6 bands, 199 irreducible k-points): 5 s on 4 vCPUs (AMD EPYC).", "BoltzTraP2, band interpolation and search for valleys (11 atoms, 6 bands, 199 irreducible k-points): 2 s on 4 vCPUs (AMD EPYC).", "Together these used 77 vCPU-minutes."]}}